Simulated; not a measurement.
{"formula": "CuRh2S4", "space_group": "Fd-3m", "property": "relaxed structure and ground state", "method": {"name": "PBE+D3", "program": "dft", "in_general": "The crystal is relaxed with density functional theory in a plane-wave PAW code, using PBE+D3, with spin. That is PBE, a GGA functional, with the D3(BJ) correction for dispersion forces. DFT starts from a learned potential's guess (PET-MAD or PET-OMat) where that lies near the starting structure, and from the starting structure too where the guess goes far. A few collinear magnetic orders are tried wherever a moment survives, and the relaxation keeps the starting symmetry unless such an order lowers it. All this is at 0 K, for perfectly ordered crystals, without zero-point energy, spin–orbit coupling or a Hubbard U."}, "structure": {"origin_choice": 2, "cell": {"a": 9.749}, "sites": [["Cu", "8a", 0.125, 0.125, 0.125], ["Rh", "16d", 0.5, 0.5, 0.5], ["S", "32e", 0.2585, 0.2585, 0.2585]], "relaxed_in": "PBE+D3", "starting_structure": "a measured one from the Crystallography Open Database", "before_relaxation": {"space_group": "Fd-3m", "origin_choice": 2, "cell": {"a": 9.791}, "sites": [["Cu", "8a", 0.125, 0.125, 0.125], ["Rh", "16d", 0.5, 0.5, 0.5], ["S", "32e", 0.259, 0.259, 0.259]]}}, "values": {"volume_Å3_per_atom": 16.55, "density_g_per_cm3": 5.7, "formation_energy_eV_per_atom": -0.489, "band_gap_eV": 0.0, "magnetic_order": "none"}, "measured": ["Measured at an unlisted temperature: a = 9.791 Å (Riedel et al., Journal of Solid State Chemistry, 1981; COD 9012150). The relaxed volume is 1.3% smaller. In the measured cell, the relaxed fractional coordinates put every atom within 0.01 Å of its measured place."], "notes_on_the_results": {"notes": ["Relaxed CuRh₂S₄: space group Fd-3m, 14 atoms in the primitive cell, 16.55 Å³ per atom, 5.70 g/cm³", "Neighbours: Cu has 4 S at 2.26 Å [CuS₄ tetrahedron]. Rh has 6 S at 2.36 Å [RhS₆ octahedron, angles 86 to 94°]. S has 1 Cu at 2.26 Å and 3 Rh at 2.36 Å. The shortest Rh–Rh distance is 3.45 Å.", "Formation energy: −0.489 eV per atom, from fcc Cu (space group Fm-3m), fcc Rh (space group Fm-3m) and orthorhombic S₈ (space group Fddd).", "Magnetism: no moments. No lower state came from starting with parallel spins.", "Band gap (PBE+D3): none, so it is a metal. The density of states at the Fermi level, averaged over about 0.1 eV, is 0.72 per eV per atom."]}, "run_times": {"this_calculation": ["PBE+D3 single point, 5 runs (14 atoms): from 4 s (5×5×5 k-mesh, light settings) to 8 s (5×5×5 k-mesh, spin-polarised, light settings) on 4 vCPUs (AMD EPYC), summing to 32 s.", "PBE+D3 relaxation (14 atoms, 6×6×6 k-mesh, 5 steps): 8 s on 4 vCPUs (AMD EPYC).", "PBE+D3 single point with band energies (14 atoms, 6×6×6 k-mesh, bands at 45 k-points): 12 s on 4 vCPUs (AMD EPYC).", "s-dftd3, D3 dispersion energies at several volumes (14 atoms): 1 s on 4 vCPUs (AMD EPYC).", "Together these used 3.5 vCPU-minutes."]}}